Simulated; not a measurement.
{"formula": "PdV2O6", "space_group": "C2/c", "property": "lattice thermal conductivity", "of": {"temperature_K": 600}, "method": {"name": "the phonons' Boltzmann equation with three-phonon, four-phonon and isotope scattering, and wave-like tunnelling between branches, on forces from r²SCAN", "program": "The DFT code, phono3py 4.13 and FourPhonon 1.3, with our own scripts for the force constants", "known_error": "In our test of r²SCAN near 300 K on 7 crystals with such strongly damped phonons, it was typically a factor of 1.4 from the measured value, and mostly too low."}, "notes": ["The crystal is taken as perfectly ordered, and any mixing of its elements on one kind of site, as in a solid solution, would usually lower the conductivity, and greatly if their masses differ widely.", "The conductivity is a mean over directions, for the perfect lattice as it is at 0 K, whether or not that survives to this temperature.", "The force constants were fitted to the forces in 78 randomly displaced supercells, with Born charges found by perturbation theory with r²SCAN.", "The strongest bonds set the cubic forces' share, which says little of a loosely held atom.", "The carriers' medians are weighted by the heat that each mode carries, and that of the free path needn't be the product of the other two. These medians follow whichever modes still carry the heat, so more scattering can raise them.", "Branches are counted from the lowest at each wavevector.", "The phonons' mesh has 350 wavevectors, and a listed mode's share of the heat is that of all its equivalent wavevectors together. The modes nearest Γ also stand for the longer waves that the mesh misses, so their shares, and those of the lowest frequencies, depend on the mesh. The four-phonon rates are sampled at random, so the lifetime and share of a mode that is scattered mostly that way can be far off.", "Tunnelling between branches is in the conductivity, and is left out of the shares of the heat and of the medians.", "An element's sites are numbered in the order in which the structure lists them.", "Wavevectors q are in the reciprocal axes of the conventional cell."], "caution": "Some of these results are doubtful; see the notes after them.", "structure": {"cell": {"a": 10.116, "b": 8.434, "c": 5.916, "beta": 96.75}, "sites": [["Pd", "4e", 0, 0.0607, 0.25], ["V", "8f", 0.1991, 0.4038, 0.2287], ["O", "8f", 0.1351, 0.1081, 0.7385], ["O", "8f", 0.1426, 0.2191, 0.2374], ["O", "8f", 0.1453, 0.4905, 0.9598]], "relaxed_in": "r²SCAN", "starting_structure": "a calculated one from the Alexandria database"}, "values": {"conductivity_W_per_m_K": 2.1, "conductivity_by_axis_W_per_m_K": {"a": 2.4, "b": 1.7, "c": 2.3}, "principal_conductivities_W_per_m_K": [1.7, 1.9, 2.7], "isotopically_pure_conductivity_W_per_m_K": 2.1, "conductivity_in_100_nm_grains_W_per_m_K": 2.0, "conductivity_by_axis_within_one_100_nm_grain_W_per_m_K": {"a": 2.2, "b": 1.6, "c": 2.2}, "frequency_below_which_heat_is_carried_in_100_nm_grains_cm-1": {"50%": 80, "90%": 698}, "percent_of_heat_by_the_lowest_three_branches_in_100_nm_grains": 46, "lattice_thermal_diffusivity_mm2_per_s": 0.78, "isochoric_heat_capacity_MJ_per_m3_K": 2.69, "heat_carriers": {"median_free_path_nm": 2.8, "median_speed_km_per_s": 2.7, "median_lifetime_ps": 1.2, "percent_of_heat_capacity_that_carries_half_the_heat": 2.9}, "frequency_below_which_heat_is_carried_cm-1": {"50%": 71, "90%": 691}, "percent_of_heat_by_frequency_cm-1": {"0 to 100": 60, "100 to 200": 17, "200 to 300": 6, "300 to 400": 4, "400 to 500": 1, "500 to 600": 1, "600 to 700": 3, "700 to 800": 8, "over 800": 1}, "percent_of_heat_by_branch": {"1": 22, "2": 20, "3": 9, "4": 5, "5": 3, "6": 2, "7 to 54": 39}, "modes_that_carry_the_most_heat": [{"branch": 1, "at": "q = (0, 0, 1/7)", "equivalent_wavevectors": 2, "frequency_cm-1": 5, "speed_km_per_s": 5.3, "lifetime_ps": 16, "percent_of_heat": 5.9}, {"branch": 2, "at": "q = (1/5, 1/5, 0)", "equivalent_wavevectors": 4, "frequency_cm-1": 25, "speed_km_per_s": 2.6, "lifetime_ps": 11, "percent_of_heat": 1.6}, {"branch": 2, "at": "q = (0, 0, 1/7)", "equivalent_wavevectors": 2, "frequency_cm-1": 18, "speed_km_per_s": 2.7, "lifetime_ps": 15, "percent_of_heat": 1.5}, {"branch": 2, "at": "q = (1/5, 0, 0)", "equivalent_wavevectors": 2, "frequency_cm-1": 26, "speed_km_per_s": 4.1, "lifetime_ps": 8.2, "percent_of_heat": 1.4}, {"branch": 1, "at": "q = (0, 1/5, 1/7)", "equivalent_wavevectors": 4, "frequency_cm-1": 27, "speed_km_per_s": 3.3, "lifetime_ps": 5.1, "percent_of_heat": 1.2}, {"branch": 3, "at": "q = (0, 0, 1/7)", "equivalent_wavevectors": 2, "frequency_cm-1": 36, "speed_km_per_s": 3.5, "lifetime_ps": 6.8, "percent_of_heat": 1.1}, {"branch": 2, "at": "q = (0, 1/5, 1/7)", "equivalent_wavevectors": 4, "frequency_cm-1": 29, "speed_km_per_s": 3.8, "lifetime_ps": 3.6, "percent_of_heat": 1.1}, {"branch": 3, "at": "q = (1/5, 0, 0)", "equivalent_wavevectors": 2, "frequency_cm-1": 42, "speed_km_per_s": 6.2, "lifetime_ps": 2.8, "percent_of_heat": 1.1}], "heat_capacity_weighted_anharmonic_linewidth_percent_of_frequency": 6.5, "cubic_forces_at_classical_thermal_displacements_percent_of_harmonic": 21, "four_phonon_percent_of_heat_carrying_phonons_scattering": 34, "tunnelling_percent_of_conductivity": 31}, "ground_state": {"method": "r²SCAN", "program": "dft", "energy_above_hull_meV_per_atom": 21, "magnetic_order": "none"}, "notes_on_the_results": {"notes": ["The direction of the lowest principal value lies along b.", "The conductivity would be 45% higher without four-phonon scattering, and 1% lower in the relaxation-time approximation.", "Our own correction for the longest sound waves, which phono3py's mesh samples poorly, gives 7% of the conductivity.", "The grains' walls are taken to scatter every phonon. The conductivity in grains includes 0.66 W/(m K) of tunnelling, which was calculated again with the walls' scattering added to the modes' widths. The values by axis within one grain include tunnelling.", "Tunnelling isn't calculated again for the mean values without four-phonon scattering and with one isotope of each element, but is held at 0.66 W/(m K).", "By the fitted force constants, the lowest optical mode at Γ is 43 cm⁻¹, moving the atoms mostly along a, with 45% of its kinetic energy on O (35% on O2), 39% on Pd and 16% on V; and the lowest mode of the waves that double the cell, at the zone-boundary point q = (1, 0, 0), is 21 cm⁻¹, with 56% of its kinetic energy on O (29% on O2 and 19% on O3) and 44% on V. Under 40 cm⁻¹ the fit can be off by tens of cm⁻¹, and can hide a weak instability. A mode can be low because its atoms are heavy, so these shares needn't show which atom is held most loosely.", "At 600 K its phonons are strongly damped. Heat then also shifts their frequencies, which is left out, and can change the value by a third or more.", "In its harmonic spectrum, by frozen waves, a mode at Γ or on the zone's boundary is too soft, beside the calculation's noise, to be sure of its frequency or that it's real.", "The remaining notes are on the crystal's structure and ground state.", "Learned potentials relaxed some other structures of this formula and put them higher, and DFT didn't calculate them, so one may still be lower.", "In our tests on compounds of Rh, Ir, Pd, Pt or Au with oxygen or a halogen, so narrow a gap in r²SCAN was typically 45 to 65% narrower than HSE06's, which may itself be too wide."]}, "run_times": {"this_property": ["Drawing of randomly displaced supercells: 2 s on 4 vCPUs (AMD EPYC).", "r²SCAN single point, 82 runs: from 10 s (54 atoms, 2×2×2 k-mesh) to 31 s (90 atoms, 12 k-points) on 16 vCPUs (AMD EPYC), summing to 24 min.", "r²SCAN DFPT permittivity and Born charges with their ground state (18 atoms, 180 k-points, further k-points of its own for the field's response): 75 s on 16 vCPUs (AMD EPYC).", "phono3py and FourPhonon, phonon Boltzmann transport with three-phonon scattering and randomly sampled four-phonon processes, after a fit of force constants to given forces (18 atoms, 350 three-phonon q-points): 6.1 min on 16 vCPUs (AMD EPYC).", "Together these used 8.3 vCPU-hours."]}}